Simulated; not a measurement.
{"formula": "Cu2GeSe3", "space_group": "Cc", "property": "point defect", "of": {"defect": "Nd on Cu's site", "site": ["Cu", "4a", 0, 0.0842, 0]}, "method": {"name": "r²SCAN supercell at one k-point, searched from several starting structures in PBEsol, corrected for its size, and set against HSE06's band edges, with the 4f electrons of Nd held in the core, as many as Nd³⁺ has", "program": "VASP 6.6.1, with our DFT code for the band edges and the permittivity, and pydefect 0.10.1 for the correction", "known_error": "This sort of defect wasn't checked systematically, but donors' levels deeper than 0.1 eV were 0.4 eV from measured ones on average, and anion vacancies' 0.6 eV; any level at which the 4f shell of Nd gains or loses an electron is missing, and so is any charge that needs one; formation energies were 0.5 eV off for Schottky and Frenkel pairs, nearly all in halides, and a like calculation of neutral oxygen vacancies was 0.8 eV off; those tests had no host whose gap r²SCAN closes."}, "notes": ["Aligned by the mean electrostatic potential, HSE06's valence-band top lies 0.48 eV below r²SCAN's, and its conduction-band bottom 0.09 eV below r²SCAN's, whose gap is 0.07 eV with the supercell's settings. Unless it is said below, a deep level stays put while those edges move, so its depth changes by that edge's shift.", "Only the nearest neighbours are listed, so longer bonds may be left out.", "The remaining notes are on the crystal's structure and ground state.", "r²SCAN puts Cu's and Ag's filled d levels too high, so such a compound's gap is typically 0.6 to 1.1 eV too narrow, and can close."], "caution": "Some of these results are doubtful; see the notes after them.", "values": {"host_band_gap_eV": 0.46, "stable_charges": [2, 1], "further_charges_may_be_stable": true, "transition_levels": [{"charges": "+2/+1", "above_valence_band_eV": null, "below_conduction_band_eV": null}], "formation_energy_with_fermi_level_at_valence_band_top_eV": {"+2": 2.04, "+1": null}, "formation_energy_with_fermi_level_in_mid_gap_eV": 2.5, "growth_for_these_energies": {"favours_the_defect": "most", "chemical_potentials_from_elements_at_0_K_eV": {"Nd": -4.97, "Cu": -0.2}, "in_equilibrium_with": ["the phases into which the crystal would decompose, in its place", "elemental Ge", "solid Cu₅Ge₂Se₇ (structure by analogy)", "solid Nd₃CuGeSe₇ from the Materials Project"]}}, "structure": {"cell": {"a": 6.784, "b": 11.822, "c": 6.826, "beta": 109.16}, "sites": [["Cu", "4a", 0, 0.0842, 0], ["Cu", "4a", 0.0117, 0.2521, 0.5025], ["Ge", "4a", 0.0228, 0.4129, 0.0196], ["Se", "4a", 0.3798, 0.0847, 0.1314], ["Se", "4a", 0.3851, 0.2498, 0.6321], ["Se", "4a", 0.3931, 0.4151, 0.1281]], "relaxed_in": "r²SCAN", "starting_structure": "a measured one from the Crystallography Open Database"}, "ground_state": {"method": "r²SCAN", "program": "our DFT code", "energy_above_hull_meV_per_atom": 12, "magnetic_order": "none"}, "notes_on_the_results": {"notes": ["Charges from +2 to 0 were calculated, in a supercell of 48 atoms whose images lie 10.4 Å apart. There, at one mean-value k-point, away from Γ, VASP relaxed ten defect structures with PBEsol, and then, with r²SCAN, the best at each charge that the defect held. A relaxation stops, often at its first step in the second functional, once it is predicted to gain under 4 meV more in the first or 8 meV in the second, and that gain is counted. One that runs out of steps may have up to 50 meV left. The size correction (after Kumagai and Oba) uses a static permittivity of 14.4 to 19.3 by axis, from our DFT code's perturbation theory with r²SCAN. That functional gives this crystal a direct gap of only 0.12 eV, so the permittivity is a rough one, from a coarse k-mesh that avoids the points of high symmetry. Of two sites it is on the one that is lowest at a charge of +2, by 0.29 eV in PBEsol. Its other charges were started only there, and on another site its levels may differ.", "The level (+2/+1) isn't settled: at a charge of +1, not every starting structure settled in the search for a distortion that traps its electron. It isn't known whether the defect can turn negative.", "At a charge of +2, it has 4 Se at 2.77 to 3.11 Å and 2 Cu at 3.19 Å, where Cu had 4 Se at 2.39 to 2.43 Å, and lies 1.1 Å off the site.", "At a charge of 0 it or the atoms near it can rearrange, but the best such structure that was found misses being stable by 0.18 eV where it comes nearest: it has 6 Se at 2.75 to 3.32 Å and 2 Cu at 3.06 to 3.10 Å, where Cu had 4 Se at 2.39 to 2.43 Å (of which 1 Se is now 3.57 Å away), and lies 1.7 Å off the site, and one Ge atom has moved 0.9 Å away from the defect's site.", "These energies put the crystal 12 meV per atom above its competing phases of other formulas, which is within the functional's error, so it is taken as level with them, which narrows the chemical potentials' range or fixes them.", "At a charge of 0 at least one starting structure didn't settle, or rearranged the whole cell, and is left out. The 4f electrons of Nd are held in the core, so any band edge, level or trapping that they would bring is left out.", "These further numbers aren't settled. By r²SCAN's own states, at +2, +1 and 0, (+1/0) lies 0.04 eV inside the conduction band, and (+2/+1) lies 0.10 eV inside the conduction band.", "Whether a charge more negative than +1 is stable isn't known, since that turns on an energy that this method can't give.", "These numbers aren't settled, and are only for information. With the Fermi level at the valence-band top, the formation energy came out at 2.47 eV or less at a charge of +1 and 2.92 eV or less at 0. A bound isn't a run's energy, but that of the next charge with a weakly bound carrier added."]}, "run_times": {"this_property": ["Our DFT code, r²SCAN single point (12 atoms, 36 k-points): 11 s on 4 vCPUs (Intel Xeon 6975P-C).", "Our DFT code, HSE06 single point with band energies, 2 runs (12 atoms, 4×4×4 k-mesh): 3.0 min (bands at 4 k-points) and 3.8 min (bands at 5 k-points) on 16 vCPUs (AMD EPYC).", "Our DFT code, HSE06 single point (12 atoms, 4×4×4 k-mesh): 2.2 min on 16 vCPUs (AMD EPYC).", "Our DFT code, r²SCAN single point with band energies (12 atoms, 80 k-points, bands at 4 k-points): 23 s on 4 vCPUs (AMD EPYC).", "Our DFT code, r²SCAN DFPT permittivity and Born charges with their ground state (12 atoms, 36 k-points): 4.6 min on 16 vCPUs (AMD EPYC).", "Our DFT code, r²SCAN DFPT Γ-point phonons with their ground state (12 atoms, 36 k-points): 34 min on 16 vCPUs (AMD EPYC).", "pydefect, finite-size charge corrections, 8 runs: 2 to 3 s each on 4 vCPUs (AMD EPYC), summing to 21 s.", "Its runs, timed or not, include those on the perfect crystal, and any on an element, but not those behind its hull of competing phases."]}}